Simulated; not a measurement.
{"formula": "C14H10S5", "space_group": "P-1", "property": "electric field gradients and quadrupole couplings", "method": {"name": "r²SCAN+rVV10", "program": "dft", "known_error": "In our tests on 74 crystals, 83 quadrupole couplings of various elements lay typically 10% from the measured ones, and within 25% four times in five, though small ones can be far off."}, "notes": ["The gradients are for atoms at rest. Vzz is the tensor's principal value of largest size. A coupling is the size of eQVzz/h, for the isotope's tabulated quadrupole moment Q (Stone, IAEA, INDC(NDS)-0833, 2021). A site's number counts its element's sites in the structure's order.", "Our tests had no ²H. Where water or a CH₃, NH₃ or NH₄ group turns, a measured coupling is an average, and can be far smaller.", "The remaining notes are on the crystal's structure and ground state.", "In a crystal of molecules, the gap in r²SCAN+rVV10 was typically 35 to 45% narrower than by G₀W₀ in our tests."], "caution": "Some of these results are doubtful; see the notes after them.", "values": {"sites": {"C1": {"Vzz_1e21_V_per_m2": -1.54, "asymmetry": 0.98}, "C2": {"Vzz_1e21_V_per_m2": 1.58, "asymmetry": 0.92}, "C3": {"Vzz_1e21_V_per_m2": 2.97, "asymmetry": 0.06}, "C4": {"Vzz_1e21_V_per_m2": 2.97, "asymmetry": 0.09}, "C5": {"Vzz_1e21_V_per_m2": 2.6, "asymmetry": 0.25}, "C6": {"Vzz_1e21_V_per_m2": 2.65, "asymmetry": 0.26}, "C7": {"Vzz_1e21_V_per_m2": -1.78, "asymmetry": 0.49}, "C8": {"Vzz_1e21_V_per_m2": -1.81, "asymmetry": 0.43}, "C9": {"Vzz_1e21_V_per_m2": 1.13, "asymmetry": 0.22}, "C10": {"Vzz_1e21_V_per_m2": 1.15, "asymmetry": 0.18}, "C11": {"Vzz_1e21_V_per_m2": -2.3, "asymmetry": 0.16}, "C12": {"Vzz_1e21_V_per_m2": -2.26, "asymmetry": 0.17}, "C13": {"Vzz_1e21_V_per_m2": 1.86, "asymmetry": 0.16}, "C14": {"Vzz_1e21_V_per_m2": 1.9, "asymmetry": 0.12}, "H1": {"Vzz_1e21_V_per_m2": 2.85, "asymmetry": 0.07, "isotope": "2H", "quadrupole_coupling_size_MHz": 0.197, "highest_NQR_line_MHz": 0.152}, "H2": {"Vzz_1e21_V_per_m2": 2.86, "asymmetry": 0.07, "isotope": "2H", "quadrupole_coupling_size_MHz": 0.197, "highest_NQR_line_MHz": 0.152}, "H3": {"Vzz_1e21_V_per_m2": 2.75, "asymmetry": 0.03, "isotope": "2H", "quadrupole_coupling_size_MHz": 0.19, "highest_NQR_line_MHz": 0.144}, "H4": {"Vzz_1e21_V_per_m2": 2.77, "asymmetry": 0.03, "isotope": "2H", "quadrupole_coupling_size_MHz": 0.192, "highest_NQR_line_MHz": 0.145}, "H5": {"Vzz_1e21_V_per_m2": 2.87, "asymmetry": 0.06, "isotope": "2H", "quadrupole_coupling_size_MHz": 0.198, "highest_NQR_line_MHz": 0.152}, "H6": {"Vzz_1e21_V_per_m2": 2.84, "asymmetry": 0.06, "isotope": "2H", "quadrupole_coupling_size_MHz": 0.196, "highest_NQR_line_MHz": 0.15}, "H7": {"Vzz_1e21_V_per_m2": 2.71, "asymmetry": 0.03, "isotope": "2H", "quadrupole_coupling_size_MHz": 0.187, "highest_NQR_line_MHz": 0.142}, "H8": {"Vzz_1e21_V_per_m2": 2.72, "asymmetry": 0.03, "isotope": "2H", "quadrupole_coupling_size_MHz": 0.188, "highest_NQR_line_MHz": 0.143}, "H9": {"Vzz_1e21_V_per_m2": 2.78, "asymmetry": 0.05, "isotope": "2H", "quadrupole_coupling_size_MHz": 0.192, "highest_NQR_line_MHz": 0.147}, "H10": {"Vzz_1e21_V_per_m2": 2.78, "asymmetry": 0.05, "isotope": "2H", "quadrupole_coupling_size_MHz": 0.192, "highest_NQR_line_MHz": 0.147}, "S1": {"Vzz_1e21_V_per_m2": -23.4, "asymmetry": 0.79, "Vzz_axis": "at 88° to its shortest bond (to C)", "isotope": "33S", "quadrupole_coupling_size_MHz": 39.3, "highest_NQR_line_MHz": 21.6}, "S2": {"Vzz_1e21_V_per_m2": -23.5, "asymmetry": 0.78, "Vzz_axis": "at 87° to its shortest bond (to C)", "isotope": "33S", "quadrupole_coupling_size_MHz": 39.5, "highest_NQR_line_MHz": 21.6}, "S3": {"Vzz_1e21_V_per_m2": 16.3, "asymmetry": 0.6, "Vzz_axis": "at 43° to its shortest bond (to C)", "isotope": "33S", "quadrupole_coupling_size_MHz": 27.4, "highest_NQR_line_MHz": 14.5}, "S4": {"Vzz_1e21_V_per_m2": -23.2, "asymmetry": 0.78, "Vzz_axis": "at 87° to its shortest bond (to C)", "isotope": "33S", "quadrupole_coupling_size_MHz": 39.0, "highest_NQR_line_MHz": 21.4}, "S5": {"Vzz_1e21_V_per_m2": -23.4, "asymmetry": 0.76, "Vzz_axis": "at 87° to its shortest bond (to C)", "isotope": "33S", "quadrupole_coupling_size_MHz": 39.3, "highest_NQR_line_MHz": 21.5}}}, "structure": {"cell": {"a": 7.309, "b": 7.712, "c": 12.392, "alpha": 84.11, "beta": 84.32, "gamma": 78.01}, "sites": [["C", "2i", 0.0125, 0.3867, 0.3584], ["C", "2i", 0.015, 0.4926, 0.2574], ["C", "2i", 0.064, 0.9645, 0.2376], ["C", "2i", 0.0674, 0.0676, 0.1388], ["C", "2i", 0.0993, 0.8387, 0.9011], ["C", "2i", 0.1058, 0.0459, 0.7034], ["C", "2i", 0.1606, 0.4326, 0.7745], ["C", "2i", 0.1651, 0.6204, 0.596], ["C", "2i", 0.2147, 0.3246, 0.8772], ["C", "2i", 0.2238, 0.7234, 0.495], ["C", "2i", 0.2701, 0.8558, 0.8449], ["C", "2i", 0.2734, 0.9596, 0.7458], ["C", "2i", 0.3644, 0.2103, 0.3011], ["C", "2i", 0.3668, 0.3103, 0.2055], ["H", "2i", 0.0991, 0.755, 0.9769], ["H", "2i", 0.11, 0.1246, 0.6259], ["H", "2i", 0.1437, 0.8604, 0.4924], ["H", "2i", 0.139, 0.2156, 0.8944], ["H", "2i", 0.1942, 0.8925, 0.2689], ["H", "2i", 0.2004, 0.0761, 0.0933], ["H", "2i", 0.1839, 0.4072, 0.9463], ["H", "2i", 0.202, 0.6649, 0.4217], ["H", "2i", 0.3644, 0.2668, 0.8725], ["H", "2i", 0.3723, 0.7287, 0.4919], ["S", "2i", 0.2178, 0.2748, 0.4175], ["S", "2i", 0.2242, 0.5224, 0.1815], ["S", "2i", 0.3273, 0.4889, 0.6767], ["S", "2i", 0.478, 0.756, 0.9068], ["S", "2i", 0.4864, -0.0024, 0.6769]], "relaxed_in": "r²SCAN+rVV10", "starting_structure": "a measured one from the Crystallography Open Database"}, "ground_state": {"method": "r²SCAN+rVV10", "program": "dft", "energy_above_hull_meV_per_atom": 188, "magnetic_order": "none"}, "notes_on_the_results": {"notes": ["By Löwdin's projections, S1's p orbital along the axis of Vzz holds 1.80 electrons, and the two across it 1.13 each on average; S2's p orbital along the axis of Vzz holds 1.80 electrons, and the two across it 1.13 each on average; S5's p orbital along the axis of Vzz holds 1.80 electrons, and the two across it 1.13 each on average. These counts move charge from anions to cations, so they compare only between sites with like neighbours, and to about 0.03 electron. In our tests such counts followed large changes of a gradient, but not always those of about 10%.", "Where the asymmetry is near 1, Vzz's sign and axis say little."]}, "run_times": {"this_property": ["r²SCAN+rVV10 single point with electric field gradients (58 atoms, 60 k-points): 24 s on 16 vCPUs (AMD EPYC).", "r²SCAN+rVV10 single point (58 atoms, 60 k-points): 38 s on 16 vCPUs (AMD EPYC).", "Together these used 17 vCPU-minutes."]}}